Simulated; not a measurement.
{"formula": "Y4S3", "space_group": "C2/m", "property": "electric field gradients and quadrupole couplings", "method": {"name": "r²SCAN", "program": "dft", "known_error": "In our tests on 74 crystals, 83 quadrupole couplings of various elements lay typically 10% from the measured ones, and within 25% four times in five, though small ones can be far off."}, "notes": ["The gradients are for atoms at rest. Vzz is the tensor's principal value of largest size. A coupling is the size of eQVzz/h, for the isotope's tabulated quadrupole moment Q (Stone, IAEA, INDC(NDS)-0833, 2021). A site's number counts its element's sites in the structure's order."], "caution": "Some of these results are doubtful; see the notes after them.", "structure": {"cell": {"a": 12.848, "b": 3.863, "c": 6.693, "beta": 100.49}, "sites": [["Y", "4i", 0.1249, 0, 0.3764], ["Y", "4i", 0.3745, 0, 0.1263], ["S", "2a", 0, 0, 0], ["S", "4i", 0.252, 0, 0.7515]], "relaxed_in": "r²SCAN", "starting_structure": "a guess, made by putting other elements into another crystal's structure, and relaxing or resizing it with learned potentials"}, "values": {"sites": {"Y1": {"Vzz_1e21_V_per_m2": -1.62, "asymmetry": 0.89}, "Y2": {"Vzz_1e21_V_per_m2": 0.19, "asymmetry": 0.75}, "S1": {"Vzz_1e21_V_per_m2": -0.91, "asymmetry": 0.17, "Vzz_axis": "at 30° to its shortest bond (to Y)", "isotope": "33S", "quadrupole_coupling_size_MHz": 1.53, "highest_NQR_line_MHz": 0.77}, "S2": {"Vzz_1e21_V_per_m2": -0.34, "asymmetry": 0.91, "Vzz_axis": "at 13° to its shortest bond (to Y)", "isotope": "33S", "quadrupole_coupling_size_MHz": 0.564, "highest_NQR_line_MHz": 0.318}}}, "ground_state": {"method": "r²SCAN", "program": "dft", "energy_above_hull_meV_per_atom": 1, "magnetic_order": "none"}, "notes_on_the_results": {"notes": ["By Löwdin's projections, S1's p orbital along the axis of Vzz holds 1.58 electrons, and the two across it 1.56 each on average; S2's p orbital along the axis of Vzz holds 1.56 electrons, and the two across it 1.56 each on average. These counts move charge from anions to cations, so they compare only between sites with like neighbours, and to about 0.03 electron. In our tests an imbalance of under 0.2 electron followed the gradient poorly.", "At Y1 and Y2, a coarser mesh of k-points may change the gradient by up to a quarter, or by 0.04 × 10²¹ V/m² where it is small.", "Where the asymmetry is near 1, Vzz's sign and axis say little."]}, "run_times": {"this_property": ["r²SCAN single point with electric field gradients, 2 runs (7 atoms): 12 s (1,250 k-points) and 18 s (2,592 k-points) on 16 vCPUs (AMD EPYC).", "r²SCAN single point (7 atoms, 588 k-points): 4 s on 16 vCPUs (AMD EPYC).", "Together these used 9.1 vCPU-minutes."]}}